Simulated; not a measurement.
{"formula": "TlAg2CuF6", "space_group": "P-1", "property": "altermagnetism and spin splitting", "method": {"name": "r²SCAN+U (U = 3 eV on Cu)", "program": "dft", "known_error": "Its classing of a given order agreed with a second analysis for all 137 antiferromagnets in our tests, so it is as sure as the calculated order and structure."}, "notes": ["The values leave out spin–orbit coupling.", "The remaining notes are on the crystal's structure and ground state.", "In our tests on five chlorides and bromides, the gap in r²SCAN with a U was up to 1.5 eV too narrow. We have tested no fluoride, whose gap may be several eV too narrow.", "r²SCAN+U can choose the wrong magnetic order, or give one to a crystal that really has none.", "Where Cu is beyond divalent, the gap and the moments can be false: r²SCAN with a U gave both to LaCuO₃, whose films are paramagnetic metals (Wang et al., arXiv:2504.07369, 2025)."], "values": {"is_altermagnet": false, "largest_spin_moment_within_a_sphere_μB": 0.78}, "structure": {"cell": {"a": 5.634, "b": 6.018, "c": 8.572, "alpha": 87.8, "beta": 88.07, "gamma": 87.55}, "sites": [["Tl", "1a", 0, 0, 0], ["Tl", "1h", 0.5, 0.5, 0.5], ["Ag", "2i", 0.0435, 0.5684, 0.7306], ["Ag", "2i", 0.4781, 0.1059, 0.7286], ["Cu", "1b", 0, 0, 0.5], ["Cu", "1e", 0.5, 0.5, 0], ["F", "2i", 0.0987, 0.2873, 0.5397], ["F", "2i", 0.1309, 0.0434, 0.2286], ["F", "2i", 0.2007, 0.2905, 0.9228], ["F", "2i", 0.2931, 0.8753, 0.5718], ["F", "2i", 0.3105, 0.7786, 0.9215], ["F", "2i", 0.3583, 0.5442, 0.1966]], "relaxed_in": "r²SCAN+U (U = 3 eV on Cu)", "starting_structure": "a calculated one from the Alexandria database"}, "ground_state": {"method": "r²SCAN+U", "program": "dft", "energy_above_hull_meV_per_atom": 30, "magnetic_order": "antiferromagnetic"}, "notes_on_the_results": {"notes": ["In the calculated order, spins are parallel out to 5.87 Å, and opposed in all of the Cu1–Cu2 pairs at 5.90 Å and in all of the Cu1–Cu1 pairs at 6.02 Å. An element's sites are numbered as they come in the structure. The real crystal's pattern can be another.", "It isn't an altermagnet, since a translation takes one spin's atoms to the other's, which makes the two spins' bands the same at every k-point. None of the orders that were searched is one."]}}